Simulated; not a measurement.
{"formula": "KNa2TiCl6", "space_group": "P1", "property": "band gap", "method": {"name": "HSE06, without phonons or spin–orbit coupling", "program": "dft", "known_error": "In our tests on 44 magnetic insulators of 3d metals, HSE06 missed the measured gap, mostly an edge of absorption, by 0.7 eV on average, and was usually too wide."}, "notes": ["Excitations within a partly filled d shell can absorb light far below this gap.", "Coordinates of k are in the reciprocal axes of the conventional cell.", "The remaining notes are on the crystal's structure and ground state.", "r²SCAN+U+rVV10 can choose the wrong magnetic order, or give one to a crystal that really has none.", "A U can give moments to a compound with one d electron that really has none, as it does the metal SrVO₃, and VO₂, whose ions really pair.", "With a U, an order of the d orbitals can distort a crystal far more than it really does."], "caution": "The crystal's structure or ground state is in some doubt; see the notes after the results.", "structure": {"cell": {"a": 6.842, "b": 6.883, "c": 7.388, "alpha": 90.4, "beta": 117.41, "gamma": 119.49}, "sites": [["K", "1a", 0, 0, 0], ["Na", "1a", 0.5809, 0.2911, 0.8691], ["Na", "1a", 0.6161, 0.812, 0.42], ["Ti", "1a", 0.9723, 0.4858, 0.4523], ["Cl", "1a", 0.1062, 0.2599, 0.6708], ["Cl", "1a", 0.1061, 0.4404, 0.21], ["Cl", "1a", 0.4168, 0.8552, 0.6673], ["Cl", "1a", 0.5471, 0.1116, 0.2083], ["Cl", "1a", 0.7772, 0.6671, 0.2102], ["Cl", "1a", 0.8196, 0.5654, 0.6683]], "relaxed_in": "r²SCAN+U+rVV10 (U = 1.4 eV on Ti)", "starting_structure": "a calculated one from the Alexandria database"}, "values": {"band_gap_eV": 2.74, "gap_type": "direct", "valence_top_at": "zone-boundary point k = (0.5, 0, 0)", "conduction_bottom_at": "zone-boundary point k = (0.5, 0, 0)", "least_direct_gap_eV": 2.74, "sizes_of_the_largest_moments_within_atomic_spheres_μB": {"Ti": 0.83}}, "ground_state": {"method": "r²SCAN+U+rVV10", "program": "dft", "energy_above_hull_meV_per_atom": 32, "band_gap_eV": 1.8, "magnetic_order": "ferromagnetic", "kind_of_order_is_decided_in_this_method": false}, "notes_on_the_results": {"notes": ["Both edges belong to the majority spin.", "The remaining notes are on the crystal's structure and ground state.", "The crystal's relaxation began in space group R3 with 10 atoms in the primitive cell, and didn't keep that symmetry.", "The magnetic order is undecided, since the lowest states are too close to rank with confidence.", "The gap depends on the order: in r²SCAN+U+rVV10 and on the same k-points, another state, with opposed spins and no net moment, has a gap that is 0.08 eV wider."]}, "run_times": {"this_property": ["HSE06 single point with band energies (10 atoms, 3×3×3 k-mesh, bands at 7 k-points, spin-polarised): 35 s on 16 vCPUs (Intel Xeon)."]}}